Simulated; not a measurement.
{"series": "Core levels after adsorption of TaF5 on Si(100)", "what_changes": "how the surface is ended", "about": "These values are gathered from the members' own records, and the series may have further members that aren't given here. A pair of members is compared in the methods that have both. The methods disagree on it if two put it in opposite orders, each by more than any stated margin, and it's otherwise too close to tell if one is within that margin. Signs are counted likewise. A percentage is null where the mean size is within the margin. Agreement between methods doesn't show that they're right.", "quantities": [{"quantity": "Ta 4f7/2 binding energy from the clean face's vacuum level, in eV", "methods_and_checks": ["Plane-wave PAW DFT in VASP 6.6.1, as the difference of total energies with and without a core hole, corrected on a surface for the hole's periodic images. Each functional takes the same structure, which r²SCAN+rVV10 in our DFT code relaxed, mostly from a learned potential's proposal. Each element's binding energies are tied to one measured line, so the functionals' agreement on their size shows little, and it's their changes between members that test them. The runs have a frozen core, and on our test molecules r²SCAN's 2p shifts of Al, Si, P and S were on average 6 to 7% larger than all-electron PySCF's, by up to 0.6 eV, and some metals' were off by as large a share or more. A small shift whose initial- and final-state parts nearly cancel can be off by a larger one. A member with unlike atoms of an element gives the sort that its note names. Unless the quantity names an element, that atom can be of another element from one member to the next, as the one that binds comes first. Outside metals each face has its own zero, its vacuum level, so a change of binding energy between faces includes that of their potentials, and spectra wouldn't show it as it stands. Members can differ in their site and coverage, and their own records have the known errors."], "members": [{"member": "bare Si(100), with buckled dimers (p(2×2))", "note": "4f7/2 of Ta in TaF5, bonded to 5 F, and to Si of the surface; its own record has a doubt; its sort is unchecked against measurements. Its energy was slow to settle, probably as electrons drifted into a level that the hole pulls down, so every functional's value may include some or all of that transfer.", "r²SCAN": 32.14, "HSE06": 32.18, "PBEsol": 31.65}, {"member": "Si(100)-(2×1), with one H on each dimer atom", "note": "4f7/2 of Ta in TaF5, bonded to 5 F and H; its own record has a doubt; its sort is unchecked against measurements. Its energy was slow to settle, probably as electrons drifted into a level that the hole pulls down, so every functional's value may include some or all of that transfer. Its values, but for PBEsol's, are from a second start, which stops sooner, with less transfer of electrons, and where a transfer is real the first may be the better.", "HSE06": 33.28, "PBEsol": 32.51}, {"member": "Si(100)-(2×1), with one OH and one H on each dimer, and every OH on the same side of the row", "note": "4f7/2 of Ta in TaF5, bonded to 5 F, and to O of the surface; its own record has a doubt; its sort is unchecked against measurements. Its energy was slow to settle, probably as electrons drifted into a level that the hole pulls down, so every functional's value may include some or all of that transfer.", "r²SCAN": 32.22, "HSE06": 32.52, "PBEsol": 31.55}]}, {"quantity": "shift from free TaF5's Ta bonded to 5 F, in eV", "methods_and_checks": ["Plane-wave PAW DFT in VASP 6.6.1, as the difference of total energies with and without a core hole, corrected on a surface for the hole's periodic images. Each functional takes the same structure, which r²SCAN+rVV10 in our DFT code relaxed, mostly from a learned potential's proposal. Each element's binding energies are tied to one measured line, so the functionals' agreement on their size shows little, and it's their changes between members that test them. The runs have a frozen core, and on our test molecules r²SCAN's 2p shifts of Al, Si, P and S were on average 6 to 7% larger than all-electron PySCF's, by up to 0.6 eV, and some metals' were off by as large a share or more. A small shift whose initial- and final-state parts nearly cancel can be off by a larger one. A member with unlike atoms of an element gives the sort that its note names. Unless the quantity names an element, that atom can be of another element from one member to the next, as the one that binds comes first. Outside metals each face has its own zero, its vacuum level, so a change of binding energy between faces includes that of their potentials, and spectra wouldn't show it as it stands. Members can differ in their site and coverage, and their own records have the known errors."], "members": [{"member": "bare Si(100), with buckled dimers (p(2×2))", "note": "4f7/2 of Ta in TaF5, bonded to 5 F, and to Si of the surface; counted from free TaF5's Ta bonded to 5 F; its own record has a doubt; its sort is unchecked against measurements. Its energy was slow to settle, probably as electrons drifted into a level that the hole pulls down, so every functional's value may include some or all of that transfer.", "r²SCAN": -3.84, "HSE06": -3.96, "PBEsol": -3.68}, {"member": "Si(100)-(2×1), with one H on each dimer atom", "note": "4f7/2 of Ta in TaF5, bonded to 5 F and H; counted from free TaF5's Ta bonded to 5 F; its own record has a doubt; its sort is unchecked against measurements. Its energy was slow to settle, probably as electrons drifted into a level that the hole pulls down, so every functional's value may include some or all of that transfer. Its values, but for PBEsol's, are from a second start, which stops sooner, with less transfer of electrons, and where a transfer is real the first may be the better.", "HSE06": -2.86, "PBEsol": -2.82}, {"member": "Si(100)-(2×1), with one OH and one H on each dimer, and every OH on the same side of the row", "note": "4f7/2 of Ta in TaF5, bonded to 5 F, and to O of the surface; counted from free TaF5's Ta bonded to 5 F; its own record has a doubt; its sort is unchecked against measurements. Its energy was slow to settle, probably as electrons drifted into a level that the hole pulls down, so every functional's value may include some or all of that transfer.", "r²SCAN": -3.76, "HSE06": -3.62, "PBEsol": -3.78}]}, {"quantity": "F 1s binding energy from the clean face's vacuum level, in eV", "methods_and_checks": ["Plane-wave PAW DFT in VASP 6.6.1, as the difference of total energies with and without a core hole, corrected on a surface for the hole's periodic images. Each functional takes the same structure, which r²SCAN+rVV10 in our DFT code relaxed, mostly from a learned potential's proposal. Each element's binding energies are tied to one measured line, so the functionals' agreement on their size shows little, and it's their changes between members that test them. The runs have a frozen core, and on our test molecules r²SCAN's 2p shifts of Al, Si, P and S were on average 6 to 7% larger than all-electron PySCF's, by up to 0.6 eV, and some metals' were off by as large a share or more. A small shift whose initial- and final-state parts nearly cancel can be off by a larger one. A member with unlike atoms of an element gives the sort that its note names. Unless the quantity names an element, that atom can be of another element from one member to the next, as the one that binds comes first. Outside metals each face has its own zero, its vacuum level, so a change of binding energy between faces includes that of their potentials, and spectra wouldn't show it as it stands. Members can differ in their site and coverage, and their own records have the known errors."], "members": [{"member": "bare Si(100), with buckled dimers (p(2×2))", "note": "1s of F in TaF5, bonded to Ta, and to Si of the surface; its own record has a doubt; its sort is unchecked against measurements", "r²SCAN": 691.29, "HSE06": 691.18, "PBEsol": 691.17}, {"member": "Si(100)-(2×1), with one H on each dimer atom", "note": "1s of F in TaF5, bonded to Ta; the mean of 4 at 690.60 and 1 at 691.46 in r²SCAN; its own record has a doubt; its sort is unchecked against measurements. At least one line's energy was slow to settle, probably as electrons drifted into a level that the hole pulls down, so every functional's value may include some or all of that transfer.", "r²SCAN": 690.78, "HSE06": 690.78, "PBEsol": 690.7}, {"member": "Si(100)-(2×1), with one OH and one H on each dimer, and every OH on the same side of the row", "note": "1s of F in TaF5, bonded to Ta; the mean of 4 at 689.86 and 1 at 690.83 in r²SCAN; its own record has a doubt; its sort is unchecked against measurements. At least one line's energy was slow to settle, probably as electrons drifted into a level that the hole pulls down, so every functional's value may include some or all of that transfer.", "r²SCAN": 690.06, "HSE06": 690.06, "PBEsol": 689.97}], "agreement": {"margin": 0.1, "all methods": {"on_each_member's_sign": {"agree": 3, "disagree": 0}, "on_each_pair's_order": {"agree": 3, "disagree": 0}}, "HSE06 against r²SCAN": {"on_each_member's_sign": {"agree": 3, "disagree": 0}, "on_each_pair's_order": {"agree": 3, "disagree": 0}, "mean_difference": -0.0367, "mean_absolute_difference_as_percent_of_the_mean_size": 0.0, "mean_absolute_difference_in_changes_between_members_as_percent_of_their_mean_size": 8.9}, "PBEsol against r²SCAN": {"on_each_member's_sign": {"agree": 3, "disagree": 0}, "on_each_pair's_order": {"agree": 3, "disagree": 0}, "mean_difference": -0.0967, "mean_absolute_difference_as_percent_of_the_mean_size": 0.0, "mean_absolute_difference_in_changes_between_members_as_percent_of_their_mean_size": 3.3}}}, {"quantity": "shift from free TaF5's F bonded to Ta, in eV", "methods_and_checks": ["Plane-wave PAW DFT in VASP 6.6.1, as the difference of total energies with and without a core hole, corrected on a surface for the hole's periodic images. Each functional takes the same structure, which r²SCAN+rVV10 in our DFT code relaxed, mostly from a learned potential's proposal. Each element's binding energies are tied to one measured line, so the functionals' agreement on their size shows little, and it's their changes between members that test them. The runs have a frozen core, and on our test molecules r²SCAN's 2p shifts of Al, Si, P and S were on average 6 to 7% larger than all-electron PySCF's, by up to 0.6 eV, and some metals' were off by as large a share or more. A small shift whose initial- and final-state parts nearly cancel can be off by a larger one. A member with unlike atoms of an element gives the sort that its note names. Unless the quantity names an element, that atom can be of another element from one member to the next, as the one that binds comes first. Outside metals each face has its own zero, its vacuum level, so a change of binding energy between faces includes that of their potentials, and spectra wouldn't show it as it stands. Members can differ in their site and coverage, and their own records have the known errors."], "members": [{"member": "bare Si(100), with buckled dimers (p(2×2))", "note": "1s of F in TaF5, bonded to Ta, and to Si of the surface; counted from free TaF5's F bonded to Ta (the mean of 5 such atoms, at 693.10 eV in r²SCAN, which lie from 692.56 to 693.46); its own record has a doubt; its sort is unchecked against measurements", "r²SCAN": -1.81, "HSE06": -1.94, "PBEsol": -1.91}, {"member": "Si(100)-(2×1), with one H on each dimer atom", "note": "1s of F in TaF5, bonded to Ta; the mean of 4 at -2.50 and 1 at -1.63 in r²SCAN; counted from free TaF5's F bonded to Ta (the mean of 5 such atoms, at 693.10 eV in r²SCAN, which lie from 692.56 to 693.46); its own record has a doubt; its sort is unchecked against measurements. At least one line's energy was slow to settle, probably as electrons drifted into a level that the hole pulls down, so every functional's value may include some or all of that transfer.", "r²SCAN": -2.32, "HSE06": -2.34, "PBEsol": -2.38}, {"member": "Si(100)-(2×1), with one OH and one H on each dimer, and every OH on the same side of the row", "note": "1s of F in TaF5, bonded to Ta; the mean of 4 at -3.24 and 1 at -2.27 in r²SCAN; counted from free TaF5's F bonded to Ta (the mean of 5 such atoms, at 693.10 eV in r²SCAN, which lie from 692.56 to 693.46); its own record has a doubt; its sort is unchecked against measurements. At least one line's energy was slow to settle, probably as electrons drifted into a level that the hole pulls down, so every functional's value may include some or all of that transfer.", "r²SCAN": -3.04, "HSE06": -3.06, "PBEsol": -3.11}], "agreement": {"margin": 0.1, "all methods": {"on_each_member's_sign": {"agree": 3, "disagree": 0}, "on_each_pair's_order": {"agree": 3, "disagree": 0}}, "HSE06 against r²SCAN": {"on_each_member's_sign": {"agree": 3, "disagree": 0}, "on_each_pair's_order": {"agree": 3, "disagree": 0}, "mean_difference": -0.0567, "mean_absolute_difference_as_percent_of_the_mean_size": 2.4, "mean_absolute_difference_in_changes_between_members_as_percent_of_their_mean_size": 8.9}, "PBEsol against r²SCAN": {"on_each_member's_sign": {"agree": 3, "disagree": 0}, "on_each_pair's_order": {"agree": 3, "disagree": 0}, "mean_difference": -0.0767, "mean_absolute_difference_as_percent_of_the_mean_size": 3.2, "mean_absolute_difference_in_changes_between_members_as_percent_of_their_mean_size": 3.3}}}]}